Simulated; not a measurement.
{"formula": "C18H16BrN", "space_group": "P-1", "property": "effective masses", "method": {"name": "r²SCAN+rVV10 without spin–orbit coupling or phonons, as the bare bands' conductivity masses, averaged over each edge's carriers at 300 K", "program": "The DFT code and BoltzTraP2 26.3.1"}, "notes": ["A carrier's mass is the harmonic mean over directions.", "The distance to the next band is the least at one k-point, among the states within 0.1 eV of the edge.", "A density-of-states mass gives the effective density of states at 300 K, and can lie under the conductivity mass where a band isn't parabolic.", "Values are capped at 50 mₑ. A heavier mass is only rough, and the interpolation's noise can make it far too light.", "Coordinates of k are in the reciprocal axes of the conventional cell.", "The remaining notes are on the crystal's structure and ground state.", "In a crystal of molecules, the gap in r²SCAN+rVV10 was typically 35 to 45% narrower than by G₀W₀ in our tests."], "caution": "Some of these results are doubtful; see the notes after them.", "values": {"electron_mass_mₑ": 2.6, "electron_masses_by_direction_mₑ": {"at 13° from the normal to the bc plane": 1.7, "at 21° from b": 2.8, "at 15° from c": 4.2}, "electron_density_of_states_mass_mₑ": 2.4, "effective_density_of_conduction_states_at_300_K_per_cm3": 9.4e+19, "conduction_bottom_at": "zone-boundary point k = (0.5, 0, 0)", "distance_to_the_next_conduction_band_eV": 0.08, "hole_mass_mₑ": 47, "hole_masses_by_direction_mₑ": {"along [110]": 19, "at 11° from the normal to the ab plane": "over 50", "at 12° from [1−10]": "over 50"}, "hole_density_of_states_mass_mₑ": 15, "effective_density_of_valence_states_at_300_K_per_cm3": 1.4e+21, "valence_top_at": "zone-boundary point k = (0.5, −0.5, 0)", "distance_to_the_next_valence_band_eV": 0.08}, "structure": {"cell": {"a": 9.139, "b": 9.524, "c": 9.695, "alpha": 101.68, "beta": 108.52, "gamma": 114.61}, "sites": [["C", "2i", 0.0068, 0.11, 0.2894], ["C", "2i", 0.0128, 0.7253, 0.1851], ["C", "2i", 0.0409, 0.3096, 0.969], ["C", "2i", 0.0539, 0.9972, 0.334], ["C", "2i", 0.0746, 0.1908, 0.7513], ["C", "2i", 0.1304, 0.2829, 0.3733], ["C", "2i", 0.1731, 0.2568, 0.033], ["C", "2i", 0.2233, 0.0599, 0.4563], ["C", "2i", 0.236, 0.2373, 0.9046], ["C", "2i", 0.2443, 0.6338, 0.7413], ["C", "2i", 0.2762, 0.7151, 0.6404], ["C", "2i", 0.2992, 0.3445, 0.4943], ["C", "2i", 0.3034, 0.1149, 0.8945], ["C", "2i", 0.3444, 0.2309, 0.5334], ["C", "2i", 0.3793, 0.6936, 0.8928], ["C", "2i", 0.4195, 0.0854, 0.1562], ["C", "2i", 0.4445, 0.8556, 0.6926], ["C", "2i", 0.4507, 0.1659, 0.0546], ["H", "2i", 0.0101, 0.6377, 0.9615], ["H", "2i", 0.1147, 0.7076, 0.2601], ["H", "2i", 0.0945, 0.3705, 0.3399], ["H", "2i", 0.1045, 0.1371, 0.0444], ["H", "2i", 0.1191, 0.24, 0.6699], ["H", "2i", 0.1144, 0.5229, 0.7023], ["H", "2i", 0.1912, 0.8593, 0.8391], ["H", "2i", 0.1706, 0.6692, 0.5223], ["H", "2i", 0.26, 0.9732, 0.4904], ["H", "2i", 0.2843, 0.3452, 0.1492], ["H", "2i", 0.2879, -0.0226, 0.1184], ["H", "2i", 0.3476, 0.3601, 0.9298], ["H", "2i", 0.3621, 0.1252, 0.8114], ["H", "2i", 0.3526, 0.6299, 0.9708], ["H", "2i", 0.3924, 0.4784, 0.5565], ["H", "2i", 0.4726, 0.9194, 0.6152], ["N", "2i", 0.1537, 0.9455, 0.8392], ["Br", "2i", 0.4211, 0.6895, 0.3062]], "relaxed_in": "r²SCAN+rVV10", "starting_structure": "a measured one from the Crystallography Open Database"}, "ground_state": {"method": "r²SCAN+rVV10", "program": "dft", "energy_above_hull_meV_per_atom": 207, "magnetic_order": "none"}, "notes_on_the_results": {"notes": ["Holes, whose edge lies at the zone-boundary point k = (0.5, −0.5, 0): 19.3 mₑ along [110], 100 at 11° from the normal to the ab plane and 590 at 12° from [1−10], with a harmonic mean of 47.3. Their density-of-states mass, with all bands and valleys, is 14.6 mₑ. At the edge's own wavevector, the next band lies 0.15 eV lower. Among the states within 0.1 eV of the edge, that vertical distance falls to about 0.08 eV.", "The remaining notes are on the crystal's structure and ground state.", "Its volume ends 7% smaller than in the measured structure from which it began. The calculation leaves out thermal and zero-point expansion."], "on_the_method": {"known_error": "We have no test on crystals of molecules or on bands as narrow as its holes', whose masses depend strongly on the functional, and whose real carriers often hop as small polarons."}}, "run_times": {"this_property": ["r²SCAN+rVV10 single point with band energies, 5 runs (72 atoms, 18 k-points): from 15 s (bands at 1 k-point) to 2.2 min (bands at 300 k-points) on 16 vCPUs (Intel Xeon), summing to 6.3 min.", "BoltzTraP2, band interpolation and Boltzmann transport (72 atoms, 7 bands, 310 irreducible k-points): 4 s on 4 vCPUs (AMD EPYC).", "Together these used 1.7 vCPU-hours."]}}